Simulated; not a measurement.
{"material": "amorphous SiO₂/largely crystalline HfO₂ with an oxide layer of 75% P and 25% Zr", "family": "dipole layers between amorphous silica and largely crystalline hafnia", "design": {"dopant": "Zr", "codopant": "P", "share": 75}, "added_cations_1e14_per_cm2": {"P": 5.44, "Zr": 1.81}, "method": "Learned potentials made this structure. NEP89 quenched the two films, and PET-MAD relaxed them, and then, with every mass set to 25 u, melted the middle of the stack at 5000 K, held it at 3200 K for 4.5 ps, cooled it to 1400 K in 9 ps and then to 100 K, and relaxed it. r²SCAN at 500 eV (PAW, Γ point, dipole correction) then relaxed it for up to 12 steps, towards 0.12 eV/Å. Atoms tagged 0 stayed where the potentials put them, and those tagged 2 moved as one body. The undoped stacks' and crystalline oxides' values were calculated beforehand in the DFT code, with the same PAW files. A threshold shift is the vacuum step of a blank, which is the same stack with a layer of HfO₂, less this stack's. In trials with P alone, no chain of bonds joined the silica to the hafnia in 3 of 16 cells. The shift of such a cell is that of two separate faces with the oxide between them, and not of a bonded gate stack.", "check_against_measurements": "This method missed its check: for six elements, differences between mean shifts were 0.32 V off, where 0.25 was allowed and predicting no change gives 0.44. That supports a large change's direction, and not its size. The other quantities are unchecked. No measured shift was compared for P. No measured shift was compared for Zr.", "limits": "There is no silicon channel, gate metal or fixed charge, and the layer was put at the interface by hand. The potentials have no explicit long-range electrostatics. PET-MAD's energies favour large dipoles more than r²SCAN's do, so it probably exaggerates differences between layers. The slab's free faces can set its gap. The melt's height is fixed by an assumed volume for each oxide, which the added thickness mostly repeats.", "note": "This is one small glass. Its step scatters from glass to glass by 0.6 to 1.2 V, depending on the layer, so only the mean of many is a prediction. A state's shares are as the DFT code divides it among the atoms, and another division would give other shares.", "zero_of_the_shifts": "The blank only adds HfO₂ to HfO₂, which should shift nothing, yet its vacuum step lies 0.26 ± 0.05 V from that of the stack with no layer, for an unknown cause. So the zero of these shifts is unsure by about that much, and those from the blank were mostly more negative than the measured ones.", "threshold_shift_of_all_cells_V": {"mean": -0.471, "standard_error": 0.108, "cells": 128, "mean_from_the_stack_with_no_layer": -0.206}, "r2SCAN": {"vacuum_step_hafnia_less_silica_eV": -1.275, "slab_gap_eV": 4.364, "highest_filled_state_shares": {"O": 0.95, "Si": 0.0, "Hf": 0.04, "P": 0.0, "Zr": 0.0}, "lowest_empty_state_shares": {"O": 0.39, "Si": 0.0, "Hf": 0.6, "P": 0.0, "Zr": 0.01}, "threshold_shift_V": 0.259, "largest_force_left_eV_per_angstrom": 0.102, "dopants": {"P": {"effective_coordination_number": 3.94, "oxygen_bond_angstrom": 1.532, "share_of_its_oxygens_on_Si": 0.13, "share_of_its_oxygens_on_Hf": 0.7}, "Zr": {"effective_coordination_number": 4.41, "oxygen_bond_angstrom": 2.016, "share_of_its_oxygens_on_Si": 0.38, "share_of_its_oxygens_on_Hf": 0.25}}, "Si_O_Si_bridges": 45, "oxygens_on_one_Si": 7, "O_O_bonds": 0}, "structure_from_the_learned_potentials": {"cell_angstrom": [10.5, 10.5, 30.0], "elements": "O Si O O O Si Si Si Si O O Si O O O O Si O O O O O O Si O Si O O O O O Si O O O O Si O O Si O O Si O Si Si O O O Si Si Si Si O Si Si O Si O O O Si Si O O O O O O O O O O Hf O O O Hf Hf Hf O O O Hf O O O O Hf Hf Hf Hf O Hf Hf O O O O O Hf Hf O O O Hf Hf Hf O O O O O O O Hf O O O O O O O Hf O O Hf Hf Hf O O Hf O O O O Hf O O O O O O Hf P O O O O Zr O O O O O Zr O P O O O O P P O O P O P O O", "tags": "100111011111110000011000110101110111101010111000010100011101000001110001222211122121211111112122112221212221222211121112211212122111221122112212111111111111111111111111111", "positions_angstrom": [[4.724, 9.602, 11.912], [4.524, 10.298, 5.774], [1.972, 4.996, 6.32], [3.355, 0.009, 9.834], [3.799, 3.928, 10.91], [5.015, 1.821, 13.08], [3.104, 3.962, 6.89], [2.241, 4.151, 14.803], [5.976, 9.089, 11.022], [1.034, 8.678, 9.984], [10.423, 5.004, 12.452], [0.919, 8.868, 11.6], [3.737, 1.39, 12.189], [7.579, 3.003, 10.467], [4.598, 0.019, 7.412], [3.506, 0.895, 5.11], [0.924, 6.164, 6.785], [7.426, 4.479, 6.167], [9.435, 8.549, 8.484], [2.568, 4.342, 13.222], [7.341, 9.816, 11.412], [1.912, 10.171, 6.715], [0.801, 6.593, 8.354], [9.848, 1.529, 6.118], [1.116, 7.408, 12.282], [0.603, 6.071, 11.468], [3.828, 8.836, 5.55], [8.939, 1.35, 12.024], [4.62, 3.964, 6.223], [8.735, 6.453, 17.388], [4.862, 5.723, 12.42], [0.004, 7.634, 9.276], [3.237, 8.404, 8.068], [6.427, 1.586, 12.387], [6.851, 5.401, 10.477], [5.095, 7.274, 15.097], [3.432, 10.474, 11.466], [7.57, 10.186, 7.367], [1.823, 5.492, 10.545], [2.565, 8.672, 6.594], [9.943, 9.467, 11.898], [9.697, 3.078, 6.524], [7.754, 2.456, 11.998], [6.27, 7.59, 11.43], [5.579, 6.22, 11.049], [2.15, 1.126, 5.993], [9.974, 0.565, 7.431], [9.91, 5.659, 6.401], [6.497, 2.114, 6.754], [3.257, 5.084, 9.88], [7.138, 0.727, 6.183], [8.813, 10.431, 11.275], [8.919, 4.444, 6.873], [8.658, 4.427, 8.491], [4.135, 9.626, 8.696], [7.326, 4.256, 9.454], [5.508, 9.161, 9.459], [3.994, 4.367, 12.474], [6.092, 4.233, 8.369], [2.056, 9.903, 12.072], [2.488, 2.455, 6.889], [8.942, 10.105, 8.249], [6.124, 3.7, 6.826], [1.508, 7.546, 6.111], [8.492, 1.073, 5.338], [4.351, 6.3, 9.969], [8.941, 0.261, 9.704], [9.938, 6.669, 10.459], [3.309, 4.565, 8.355], [6.03, 0.002, 5.238], [0.724, 1.404, 5.261], [4.945, 3.396, 13.324], [3.561, 2.697, 23.072], [5.312, 3.814, 23.353], [0.065, 5.224, 22.871], [5.305, 5.184, 24.822], [2.4, 8.274, 18.899], [7.385, 9.39, 17.392], [7.22, 7.148, 20.761], [7.064, 1.231, 24.462], [7.062, 10.474, 22.88], [8.37, 1.418, 20.572], [1.81, 10.434, 24.834], [7.055, 3.156, 20.692], [7.059, 7.948, 23.063], [3.922, 5.272, 18.636], [3.71, 0.083, 19.163], [7.396, 8.47, 19.182], [2.997, 9.483, 17.476], [3.318, 0.991, 20.869], [10.318, 5.228, 20.735], [3.56, 4.764, 20.498], [3.55, 5.224, 22.871], [10.103, 0.47, 20.907], [8.815, 3.812, 23.356], [8.808, 5.187, 24.823], [9.676, 4.353, 18.923], [5.302, 4.014, 21.285], [8.817, 10.435, 24.832], [5.312, 10.435, 24.836], [5.309, 9.065, 23.363], [4.38, 6.03, 16.883], [3.558, 10.473, 22.879], [3.326, 6.833, 20.716], [0.064, 2.697, 23.074], [3.555, 6.476, 24.456], [1.812, 3.815, 23.359], [5.027, 1.78, 18.489], [0.063, 10.475, 22.875], [0.058, 7.949, 23.066], [5.315, 2.377, 24.882], [1.804, 7.628, 24.886], [8.733, 9.433, 21.276], [6.224, 5.429, 16.816], [0.914, 6.845, 20.194], [3.563, 1.228, 24.462], [5.729, 8.854, 21.23], [5.652, 1.399, 20.701], [7.006, 5.454, 19.743], [1.814, 2.377, 24.89], [5.31, 7.625, 24.884], [8.824, 3.877, 21.319], [8.308, 8.347, 15.844], [7.057, 6.478, 24.452], [3.339, 4.814, 15.782], [7.054, 5.223, 22.867], [7.61, 4.757, 17.909], [8.81, 9.065, 23.359], [0.064, 1.226, 24.463], [1.1, 10.034, 16.939], [1.026, 5.417, 17.243], [6.939, 10.276, 20.539], [7.066, 2.698, 23.069], [8.805, 7.627, 24.883], [6.702, 3.044, 18.729], [1.692, 4.268, 21.111], [1.808, 9.065, 23.36], [3.557, 7.948, 23.072], [1.434, 1.294, 20.942], [3.634, 2.672, 19.712], [1.808, 5.185, 24.833], [8.813, 2.378, 24.889], [8.988, 6.675, 21.148], [0.058, 6.479, 24.456], [10.482, 0.187, 17.744], [3.659, 9.362, 15.471], [8.141, 3.516, 13.15], [1.288, 5.809, 14.802], [0.703, 3.514, 15.147], [9.587, 4.424, 14.119], [0.096, 7.505, 16.136], [8.889, 6.159, 14.847], [9.076, 0.001, 17.166], [10.471, 10.087, 19.152], [2.906, 2.519, 15.123], [0.016, 3.613, 17.28], [6.15, 9.587, 15.77], [4.962, 8.618, 15.737], [8.838, 3.827, 16.364], [3.737, 0.94, 16.897], [4.822, 8.258, 17.332], [1.934, 8.954, 21.21], [4.152, 1.918, 15.753], [2.16, 7.721, 20.295], [5.098, 2.776, 16.589], [0.3, 1.692, 17.836], [1.303, 6.481, 16.177], [6.456, 0.299, 18.471], [9.056, 7.079, 16.051], [2.515, 7.299, 16.532], [4.926, 1.195, 14.608]]}, "structure_after_r2SCAN": {"cell_angstrom": [10.5, 10.5, 30.0], "elements": "O Si O O O Si Si Si Si O O Si O O O O Si O O O O O O Si O Si O O O O O Si O O O O Si O O Si O O Si O Si Si O O O Si Si Si Si O Si Si O Si O O O Si Si O O O O O O O O O O Hf O O O Hf Hf Hf O O O Hf O O O O Hf Hf Hf Hf O Hf Hf O O O O O Hf Hf O O O Hf Hf Hf O O O O O O O Hf O O O O O O O Hf O O Hf Hf Hf O O Hf O O O O Hf O O O O O O Hf P O O O O Zr O O O O O Zr O P O O O O P P O O P O P O O", "tags": "100111011111110000011000110101110111101010111000010100011101000001110001222211122121211111112122112221212221222211121112211212122111221122112212111111111111111111111111111", "positions_angstrom": [[4.7, 9.597, 11.894], [4.524, 10.298, 5.774], [1.972, 4.996, 6.32], [3.348, 0.017, 9.818], [3.785, 3.983, 10.928], [4.965, 1.896, 13.067], [3.104, 3.962, 6.89], [2.116, 4.328, 14.775], [5.975, 9.119, 11.015], [1.03, 8.694, 9.981], [10.418, 5.036, 12.441], [0.907, 8.904, 11.595], [3.735, 1.423, 12.138], [7.546, 2.987, 10.447], [4.598, 0.019, 7.412], [3.506, 0.895, 5.11], [0.924, 6.164, 6.785], [7.426, 4.479, 6.167], [9.435, 8.549, 8.484], [2.548, 4.556, 13.221], [7.312, 9.884, 11.42], [1.912, 10.171, 6.715], [0.801, 6.593, 8.354], [9.848, 1.529, 6.118], [1.107, 7.446, 12.277], [0.614, 6.104, 11.467], [3.828, 8.836, 5.55], [8.916, 1.386, 12.029], [4.62, 3.964, 6.223], [8.562, 6.614, 17.27], [4.882, 5.798, 12.4], [0.008, 7.643, 9.273], [3.237, 8.404, 8.068], [6.396, 1.64, 12.425], [6.876, 5.402, 10.476], [4.856, 7.443, 15.037], [3.425, 10.494, 11.448], [7.57, 10.186, 7.367], [1.842, 5.558, 10.534], [2.565, 8.672, 6.594], [9.928, 9.498, 11.894], [9.697, 3.078, 6.524], [7.723, 2.48, 11.99], [6.313, 7.62, 11.376], [5.61, 6.247, 11.021], [2.15, 1.126, 5.993], [9.974, 0.565, 7.431], [9.91, 5.659, 6.401], [6.497, 2.114, 6.754], [3.266, 5.119, 9.868], [7.138, 0.727, 6.183], [8.797, 10.465, 11.278], [8.919, 4.444, 6.873], [8.658, 4.427, 8.491], [4.135, 9.626, 8.696], [7.325, 4.253, 9.446], [5.512, 9.182, 9.45], [3.972, 4.474, 12.476], [6.092, 4.233, 8.369], [2.045, 9.941, 12.057], [2.488, 2.455, 6.889], [8.942, 10.105, 8.249], [6.124, 3.7, 6.826], [1.508, 7.546, 6.111], [8.492, 1.073, 5.338], [4.386, 6.314, 9.935], [8.935, 0.263, 9.702], [9.941, 6.687, 10.458], [3.309, 4.565, 8.355], [6.03, 0.002, 5.238], [0.724, 1.404, 5.261], [4.886, 3.469, 13.317], [3.332, 2.867, 23.009], [5.082, 3.984, 23.29], [-0.164, 5.394, 22.808], [5.076, 5.355, 24.759], [2.203, 8.472, 18.842], [7.177, 9.565, 17.306], [7.037, 7.348, 20.693], [6.835, 1.401, 24.399], [6.833, 10.644, 22.818], [8.164, 1.575, 20.512], [1.581, 10.605, 24.771], [6.849, 3.323, 20.636], [6.83, 8.118, 23.0], [3.757, 5.483, 18.618], [3.501, 0.279, 19.109], [7.214, 8.662, 19.093], [2.797, 9.686, 17.423], [3.108, 1.185, 20.811], [10.096, 5.409, 20.673], [3.342, 4.934, 20.455], [3.321, 5.395, 22.808], [9.887, 0.612, 20.842], [8.586, 3.983, 23.293], [8.579, 5.358, 24.76], [9.473, 4.53, 18.859], [5.097, 4.203, 21.221], [8.588, 10.605, 24.77], [5.083, 10.606, 24.773], [5.08, 9.236, 23.3], [4.192, 6.226, 16.863], [3.329, 10.643, 22.816], [3.037, 6.995, 20.674], [-0.165, 2.868, 23.01], [3.326, 6.646, 24.394], [1.583, 3.985, 23.296], [4.837, 1.98, 18.433], [-0.166, 10.646, 22.812], [-0.171, 8.12, 23.003], [5.086, 2.548, 24.819], [1.575, 7.798, 24.823], [8.503, 9.583, 21.208], [6.032, 5.618, 16.754], [0.648, 7.032, 20.059], [3.334, 1.398, 24.399], [5.518, 9.037, 21.158], [5.445, 1.585, 20.618], [6.83, 5.679, 19.641], [1.585, 2.548, 24.827], [5.08, 7.796, 24.821], [8.607, 4.051, 21.256], [8.136, 8.531, 15.758], [6.828, 6.648, 24.389], [3.146, 4.949, 15.844], [6.825, 5.394, 22.804], [7.422, 4.941, 17.832], [8.581, 9.236, 23.296], [-0.165, 1.397, 24.4], [0.901, 10.234, 16.885], [0.808, 5.626, 17.199], [6.722, 10.449, 20.452], [6.837, 2.869, 23.006], [8.576, 7.798, 24.82], [6.516, 3.232, 18.671], [1.461, 4.451, 21.054], [1.578, 9.236, 23.297], [3.328, 8.119, 23.009], [1.219, 1.444, 20.88], [3.418, 2.867, 19.656], [1.579, 5.356, 24.77], [8.584, 2.548, 24.826], [8.774, 6.839, 21.136], [-0.172, 6.65, 24.393], [10.267, 0.364, 17.686], [3.455, 9.554, 15.416], [8.081, 3.592, 13.101], [1.155, 5.969, 14.759], [0.586, 3.675, 15.119], [9.465, 4.563, 14.088], [-0.073, 7.69, 16.032], [8.753, 6.338, 14.733], [8.867, 0.19, 17.093], [10.239, 10.232, 19.081], [2.801, 2.692, 15.021], [-0.154, 3.792, 17.242], [5.958, 9.728, 15.672], [4.747, 8.791, 15.668], [8.694, 4.013, 16.282], [3.544, 1.138, 16.846], [4.636, 8.456, 17.274], [1.657, 9.108, 21.15], [4.013, 2.08, 15.692], [1.897, 7.894, 20.215], [4.962, 2.94, 16.522], [0.077, 1.866, 17.824], [1.126, 6.662, 16.124], [6.243, 0.478, 18.384], [8.888, 7.261, 15.942], [2.333, 7.484, 16.487], [4.799, 1.304, 14.597]]}, "run_times": ["melt and quench of 2 cells with the learned potential PET-MAD, 64 runs (171 atoms): 2,041 to 5,690 s each on 4 vCPUs (AMD EPYC, Intel Xeon).", "r²SCAN relaxation, 128 runs (171 atoms): 149 to 889 s each on 16 vCPUs (AMD EPYC, Intel Xeon).", "HSE06 single point, 4 runs (171 atoms): 454 to 640 s each on 16 vCPUs (AMD EPYC, Intel Xeon)."]}